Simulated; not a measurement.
{"formula": "SrMg3Ag2", "space_group": "P6/mmm", "property": "relaxed structure and formation energy", "method": {"name": "r²SCAN", "program": "dft", "known_error": "On alloys and other crystals with few anions or none in our tests, it missed measured formation enthalpies by 0.05 eV per atom and volumes by 1.5% on average. Its competing phases and elements may have used any of our builds. Put on one zero, their energies agreed within 0.13 meV per atom in nine of ten, but about one magnetic run in fifty ended in another state."}, "notes": ["A learned potential took the relaxation's first steps, and DFT finished it. No distortion of lower symmetry was looked for, except any that an order of spins or orbitals brings, so the crystal may be unstable against one.", "The hull is built from a list of measured and predicted phases of these elements, in the same method. Most of those were relaxed by a learned potential and then loosely by DFT, which in a few left the potential's cell as it was.", "In our tests the cohesive energies of 22 transition metals missed by 0.4 eV per atom on average, and a compound carries its elements' errors in proportion.", "The states at the Fermi level are averaged over about 0.1 eV.", "A label such as Sr1 counts that element's sites, in the structure's order.", "The formation energy is relative to fcc Sr (ferromagnetic in r²SCAN, unlike the real metal; the moments lower that metal by about 8 meV per Sr atom), hcp Mg and fcc Ag.", "Our list of phases has no other structure of this formula, so none was compared."], "values": {"formation_energy_eV_per_atom": -0.211, "energy_above_hull_meV_per_atom": 0, "cohesive_energy_eV_per_atom": 2.32, "band_gap_eV": 0.0, "states_at_fermi_level_per_eV_per_atom": 0.44, "unenhanced_sommerfeld_coefficient_mJ_per_K2_per_mol_of_atoms": 1.03, "density_g_per_cm3": 4.31, "volume_Å3_per_atom": 24.15, "magnetic_order": "none", "dimensions_of_bonding": 3, "is_polar": false, "nearest_neighbours_Å": {"Mg–Ag": 2.86, "Sr–Ag": 3.34}, "neighbours": {"Sr1": "6 Ag at 3.34 Å and 12 Mg at 3.89 Å", "Sr2": "6 Ag at 3.54 Å and 12 Mg (6 at 3.66 and 6 at 3.79 Å)", "Mg1": "4 Ag at 2.86 Å, 4 Mg at 3.11 Å and 4 Sr at 3.79 Å", "Mg2": "4 Ag at 2.86 Å, 4 Mg (2 at 3.11 and 2 at 3.13 Å) and 4 Sr (2 at 3.66 and 2 at 3.89 Å)", "Ag": "6 Mg at 2.86 Å, 3 Sr (1 at 3.34 and 2 at 3.54 Å) and 2 Ag at 3.34 Å"}, "lowest_mixture_of_other_formulas": [{"formula": "SrMg4Ag2", "space_group": "P4_2/mnm", "share_of_atoms": 0.778, "formation_energy_eV_per_atom": -0.2, "structure_is_from": "Alexandria"}, {"formula": "MgAg", "space_group": "Pm-3m", "share_of_atoms": 0.111, "formation_energy_eV_per_atom": -0.212, "structure_is_by_analogy": true}, {"formula": "SrAg", "space_group": "Pnma", "share_of_atoms": 0.111, "formation_energy_eV_per_atom": -0.29, "structure_is_from": "the Materials Project"}], "energy_above_that_mixture_meV_per_atom": 0}, "structure": {"cell": {"a": 10.433, "c": 4.612}, "sites": [["Sr", "1a", 0, 0, 0], ["Sr", "2d", "1/3", "2/3", 0.5], ["Mg", "3f", 0.5, 0, 0], ["Mg", "6k", 0.2999, 0, 0.5], ["Ag", "6l", 0.185, 0.37, 0]], "relaxed_in": "r²SCAN", "before_relaxation": {"source": "a calculated one from the Alexandria database", "space_group": "P6/mmm", "cell": {"a": 10.511, "c": 4.622}, "sites": [["Sr", "1a", 0, 0, 0], ["Sr", "2d", "1/3", "2/3", 0.5], ["Mg", "3f", 0.5, 0, 0], ["Mg", "6k", 0.2995, 0, 0.5], ["Ag", "6l", 0.1861, 0.3722, 0]]}}, "notes_on_the_results": {"notes": ["The relaxed crystal is itself among the listed phases, one from Alexandria.", "No lower state came from starting with parallel spins."]}, "run_times": {"relaxation_and_ground_state": ["The learned potential PET-MAD, first guess at the structure, which DFT may not use (18 atoms): 9 s on 4 vCPUs (Intel Xeon).", "r²SCAN single point, 2 runs (18 atoms): 20 s (128 k-points, light settings) and 67 s (45 k-points, spin-polarised) on 4 vCPUs.", "r²SCAN single point, 3 runs (18 atoms): from 7 s (275 k-points) to 18 s (128 k-points, spin-polarised, light settings) on 16 vCPUs (AMD EPYC), summing to 38 s.", "r²SCAN relaxation, 2 runs (18 atoms, 5 steps): 14 s (128 k-points) and 18 s (275 k-points) on 16 vCPUs (AMD EPYC).", "r²SCAN single point with band energies (18 atoms, 144 k-points, bands at 84 k-points): 19 s on 16 vCPUs (AMD EPYC).", "Together these used 30 vCPU-minutes."]}}